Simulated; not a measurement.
{"formula": "TiP2O6F2", "space_group": "P-3m1", "property": "band gap under pressure", "method": {"name": "r²SCAN+rVV10, from cells of slightly less and more volume with the shape and atoms relaxed, at 0 K", "program": "dft", "known_error": "In our tests of r²SCAN on nine mostly stiff crystals without moments, the gap's dE/d ln V was on average 1.0 eV from the measured one and its dE/dP 7 meV per GPa, though a soft crystal's error per GPa can be many times that."}, "notes": ["Its molecules, chains or layers are only weakly bound to one another, so the modulus, and any slope per GPa, is rough.", "The remaining notes are on the crystal's structure and ground state.", "The gap in r²SCAN+rVV10 is typically 20 to 30% too narrow, by our tests."], "caution": "Some of these results are doubtful; see the notes after them.", "structure": {"cell": {"a": 5.239, "c": 5.78}, "sites": [["Ti", "1a", 0, 0, 0], ["P", "2d", "1/3", "2/3", 0.2616], ["O", "6i", 0.173, 0.827, 0.1934], ["F", "2d", "1/3", "2/3", 0.5293]], "relaxed_in": "r²SCAN+rVV10", "starting_structure": "a calculated one, made by putting other elements into a structure from the Materials Project or the Crystallography Open Database and relaxing it with the learned potential PET-OMat"}, "values": {"gap_slope_with_pressure_meV_per_GPa": 22.1, "gap_slope_with_log_volume_eV": -0.51, "least_direct_gap_slope_with_log_volume_eV": -0.51, "hydrostatic_bulk_modulus_GPa": 23.2}, "ground_state": {"method": "r²SCAN+rVV10", "program": "dft", "energy_above_hull_meV_per_atom": 0, "band_gap_eV": 2.8, "magnetic_order": "none"}, "notes_on_the_results": {"notes": ["With 2% less and more volume (steps of 0.02 in ln V), and the shape and atoms relaxed, the pressure changes by +0.50 and −0.43 GPa, which is a bulk modulus of 23.2 GPa. Each 1% of volume changes a by 0.02% and c by 0.96%.", "The r²SCAN+rVV10 gap changes by +11 meV when squeezed and by −10 meV when stretched, so dE/d ln V is −0.51 eV and dE/dP is 22.1 meV per GPa.", "The gap stays direct, so the least direct gap has nearly the same slope.", "Its elastic constants didn't settle whether the structure is mechanically stable, and these results are for it with its symmetry kept.", "A slope of under 1 eV in the volume is within the method's error, so even its sign is unsure."]}, "run_times": {"this_property": ["r²SCAN+rVV10 relaxation in a fixed cell, 5 runs (11 atoms, 336 k-points): from 6 s (2 steps) to 12 s (4 steps) on 16 vCPUs (AMD EPYC), summing to 44 s.", "r²SCAN+rVV10 single point with band energies, 3 runs (11 atoms, 100 k-points, bands at 24 k-points): 8 to 13 s each on 4 vCPUs (AMD EPYC), summing to 29 s.", "Together these used 14 vCPU-minutes."]}}